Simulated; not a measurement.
{"formula": "CaPaUS6", "space_group": "P-31c", "property": "refractive index and optical absorption", "method": {"name": "r²SCAN+rVV10 by independent particles, moved to HSE06's gap, without excitons, local fields, phonons or spin–orbit coupling", "program": "dft", "known_error": "We have no test on magnets, and in our tests on 54 other crystals with direct gaps over 1.2 eV, it missed the refractive index measured below the gap by 3% on average."}, "notes": ["Spin–orbit coupling, which is left out, splits a partly filled f shell, and may change the gap and this spectrum markedly.", "The onsets share the error of HSE06's gap. We have no test on such magnets, and in our tests on four magnetic dioxides of actinides HSE06 missed the measured gap by 0.3 eV on average.", "Coordinates of k are in the reciprocal axes of the conventional cell.", "The remaining notes are on the crystal's structure and ground state.", "Few compounds of Pa have been made, so a missing competing phase is likelier than usual.", "A partly filled 5f shell has several states in r²SCAN, and a calculation can end in one that is up to 0.1 eV per atom above the lowest, with another gap and another ranking of the magnetic orders.", "The ground state's moments on uranium are the spins alone, without the orbital moments that spin–orbit coupling brings. The real moments on uranium, and their order, may be quite different, or they may vanish.", "r²SCAN puts the filled 5f levels of uranium too high and the empty ones too low, so the real gap may be much wider than r²SCAN's.", "With spin–orbit coupling a gap in r²SCAN+rVV10 is usually too narrow, so it needn't be nearer the real one than the gap without.", "r²SCAN+rVV10 can choose the wrong magnetic order, or give one to a crystal that really has none."], "caution": "The crystal's structure or ground state is in some doubt; see the notes after the results.", "values": {"refractive_index_at_long_wavelengths": 2.44, "electronic_permittivity": 5.94, "refractive_index_at_589_nm": 2.62, "refractive_index_at_589_nm_by_polarisation": {"across c": 2.72, "along c": 2.43}, "birefringence_at_long_wavelengths": 0.22, "birefringence_at_589_nm": 0.289, "abbe_number": null, "onset_of_direct_absorption_at_1_per_μm_eV": 2.78, "onset_above_band_gap_eV": 0.46, "onset_of_direct_absorption_at_10_per_μm_eV": 3.28, "direct_absorption_at_589_nm_per_μm": 0, "efficiency_of_an_ideal_solar_cell_0.5_μm_thick_by_direct_absorption_percent": 7.9}, "structure": {"cell": {"a": 6.856, "c": 11.795}, "sites": [["Ca", "2b", 0, 0, 0], ["Pa", "2c", "1/3", "2/3", 0.25], ["U", "2d", "2/3", "1/3", 0.25], ["S", "12i", 0.0029, 0.3593, 0.6292]], "relaxed_in": "r²SCAN+rVV10", "starting_structure": "a calculated one from the Alexandria database"}, "ground_state": {"method": "r²SCAN+rVV10", "program": "dft", "energy_above_hull_meV_per_atom": 78, "magnetic_order": "ferromagnetic", "kind_of_order_is_decided_in_this_method": false}, "notes_on_the_results": {"notes": ["Every transition is moved up by 1.18 eV, which makes the least direct gap 2.32 eV, as in HSE06. That is also its band gap.", "The transition across r²SCAN+rVV10's least direct gap, at a point near k = (0.11, 0.06, 0), is forbidden or nearly so: its Kane energy 2|p|²/m is under 0.01 eV. The first transition at that point whose mean Kane energy is 1 eV or more lies 1.88 eV higher.", "Direct absorption that is under 1 per μm, but can still matter in a thick piece, begins at the least direct gap of 2.32 eV.", "Some polarisation reaches 1 per μm at 2.75 eV, and at 2.83 eV all of them do, a spread of 0.09 eV. By axis, it is first reached at 2.83 eV across c and 2.75 eV along c.", "Up to 9 eV, the mean ε₂, smoothed by 0.1 eV, has peaks of 6.2 at 3.8 eV, 6.8 at 6.0 eV and 5.9 at 7.2 eV.", "The mean index rises by 0.1874 from 656 to 486 nm, for an Abbe number of 8.7, which doesn't count, since the crystal absorbs at or near those wavelengths.", "Sunlight (AM1.5G) offers 8.7 mA/cm² above the band gap of 2.32 eV, of which a film 500 nm thick on a mirror, with no reflection at its front, absorbs 4.3. With only the radiative loss of a perfect absorber with that gap, a film's efficiency would be 7.9%. That is as uncertain as the absorption near the edge.", "The shift exceeds the gap that it corrects, so the strength of the absorption near the edge is uncertain. Where that absorption is strong, the index is uncertain too, even at long wavelengths. In a magnet one shift for all transitions is crude, and those within an ion's own shell, which colour many such crystals, are missing. With Pa and uranium, spin–orbit coupling could lower the edge by anything from almost nothing to about 1.2 eV, and no value from this spectrum is corrected for that. If p, d or f levels of Pa and uranium form a band edge, spin–orbit coupling mixes them, which can brighten a weak or forbidden transition, though not one that parity forbids, and can shrink the spread between polarisations. r²SCAN+rVV10 misplaces the f levels of Pa and uranium, so the transitions from or to them are unreliable.", "The remaining notes are on the crystal's structure and ground state.", "The magnetic order is undecided, since the lowest states are too close to rank with confidence."]}, "run_times": {"this_property": ["HSE06 single point with band energies, 2 runs (18 atoms, 18 k-points, bands at 6 k-points, spin-polarised): 7.1 to 11 min each on 16 vCPUs (Intel Xeon).", "PBEsol+U single point, 2 runs (18 atoms, 12 k-points, spin-polarised): 31 to 34 s each on 4 vCPUs (Intel Xeon).", "PBEsol+U search for the lowest filling of the orbitals (18 atoms, 12 k-points, spin-polarised, light settings): 45 s on 4 vCPUs (Intel Xeon).", "r²SCAN+rVV10 single point with independent-particle optics, 2 runs (18 atoms, 96 k-points, spin-polarised): 65 s (1 k-point for the optics, 86 empty bands) and 13 min (145 empty bands, k·p interpolation between the k-points) on 16 vCPUs (Intel Xeon).", "Together these used 8.6 vCPU-hours."]}}